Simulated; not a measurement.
{"fragment": "CH2", "formula": "CH2", "face": "δ-Ni₂Si(100)", "about": "Part of a network of reactions for the thermal atomic layer deposition of Ni2Si on itself. The slab was cut from the crystal at rev-vdW-DF2's lattice (a = 5.016, b = 3.715, c = 7.040 Å), and is 6.9 Å thick, with its lowest 44% of atoms held and Ni outermost. In rev-vdW-DF2 it had the lowest surface energy, by only 1 to 3%, of 57 endings of 9 low-index faces that aren't polar, each in its smallest cell, at chemical potentials midway between those of the film's equilibria with its two neighbouring solids. In rev-vdW-DF2's tests of this slab with Cl, CO and an adatom, a finer k-mesh than the energies' moved an energy of adsorption by up to 0.007 eV (0.5%), a wider cell (where the site was the same) by 0.009 eV (0.7%), and more held layers by 0.07 eV (5.0%), where the percentages are of those energies' mean size. The film is taken to be this form of the crystal, though it may grow in another, or be amorphous.", "method": "Plane-wave PAW DFT. rev-vdW-DF2 made the structures and vibrations, from starts that learned potentials proposed, and r²SCAN+rVV10, optB88-vdW and RPBE are single points on those structures. optB88-vdW is close kin to rev-vdW-DF2, so their agreement shows little, and RPBE has no dispersion, so it binds large fragments too weakly. A star marks what is adsorbed. Each fragment is alone in its cell on a clean face, where a film that grows is crowded and rough. Energies are electronic, with no zero-point energy unless they say so. The slab is Ni48Si24, with its lowest 32 atoms held, in a cell of 1.05 nm² by 22.5 Å, with a dipole correction. Its k-mesh is 2×2 shifted for structures and 3×3 for energies, which are extrapolated from a Gaussian smearing of 0.2 eV. Each energy had a search for lower electronic states. rev-vdW-DF2's also tested for a magnet, and the other methods have spin only where it found one. Free molecules and solids were relaxed in rev-vdW-DF2 too, in cells and meshes of their own, and each method has one cutoff for them and the slab. Atoms count as bonded within 1.22 times the sum of their covalent radii plus 0.1 Å, and hollows of different stacking aren't told apart. Wavenumbers are with the slab held still, so by the reduced mass the stretch of a bond to one of its atoms is too low, by up to about half where that atom is much the lighter.", "search": "The learned potential PET-MAD relaxed 32 starts, which were made by docking it at random sites. It then tried 16 changes to the lowest. Another learned potential relaxed 96 more starts. DFT relaxed 3 of the proposed structures.", "known_errors": ["Against 9 binding energies of H, O and small molecules on Ru, Rh and Ir, derived from measurements, the mean absolute error was 0.33 eV (29% of the mean size) in rev-vdW-DF2, 0.49 (43%) in r²SCAN+rVV10, 0.33 (29%) in optB88-vdW and 0.29 (25%) in RPBE. In rev-vdW-DF2, all of them were too strong. RPBE's error is mostly that of NH₃ and two alkanes, which it binds too weakly or not at all. In rev-vdW-DF2, 7 differences between them of over 0.2 eV (0.61 on average) were 25% off, and 100% had the right sign. So rev-vdW-DF2 missed our pass mark (0.2 eV and 25%, with differences under 50% off and 85% right in sign). Trends between faces are barely tested. No measured case had a halogen, a precursor or a large ligand, or was on Mo or a compound.", "A random 75 early fragments were searched again, about three times as hard and from another seed. In rev-vdW-DF2 that found a state over 0.1 eV lower (3% of a mean formation energy) in 6 of them, by at most 0.8 eV. The larger ones among them had had about 50 to 65 starts on PET-MAD, where later ones have 112."], "formation_energy_eV": {"reaction": "CH4(g) → CH2* + H2(g)", "rev-vdW-DF2": 1.02, "r²SCAN+rVV10": 1.01, "optB88-vdW": 1.01, "RPBE": 1.38, "range": "0.37 eV, 33% of their mean size (0.01 eV without RPBE)", "signs": "agree"}, "in_rev-vdW-DF2": {"bonded": "C to 1 Ni and 1 Si", "bonds_to_the_slab_Å": {"C1–Si(s)": [1.85], "C1–Ni(s)": [1.97]}, "own_bonds_Å": {"C1–H2": 1.1, "C1–H3": 1.1}, "bader_charge_e": -0.86, "bader_charges_e": {"C1": -0.94, "H2": 0.04, "H3": 0.04}, "work_function_eV": {"clean": 4.95, "with_it": 4.9}, "d_band_centre_of_the_bonded_atoms_when_clean_eV": -1.33, "largest_move_of_a_slab_atom_Å": 0.12, "wavenumbers_cm-1": "155 362 590 593 679 721 1309 2981 3065", "poses_and_their_eV_above_it_on_the_structures_mesh": [["C to 1 Ni and 1 Si", 0.0], ["C to 2 Ni and 1 Si", 0.27]], "structure_Å": "C1 0.00 0.00 1.14; H2 0.59 -0.72 1.72; H3 -0.75 0.55 1.73; Si(s) -0.48 -0.50 -0.58; Ni(s) 1.14 1.21 0.08"}, "run_times": ["a search for a fragment's poses with the learned potential PET-MAD (75 atoms): 128 s on 16 vCPUs (AMD EPYC).", "relaxations with a learned potential, and not DFT (75 atoms): 8 s on one shared H100.", "rev-vdW-DF2 relaxation of a slab, 4 runs (72 to 75 atoms): 23 to 86 s each on 16 vCPUs (AMD EPYC).", "rev-vdW-DF2 single point on a slab, with a search for lower electronic states, 3 runs (72 to 75 atoms): 21 to 321 s each on 16 vCPUs (AMD EPYC).", "r²SCAN+rVV10 single point on a slab, with a search for lower electronic states, 2 runs (72 to 75 atoms): 89 to 153 s each on 16 vCPUs (AMD EPYC).", "optB88-vdW single point on a slab, with a search for lower electronic states, 2 runs (72 to 75 atoms): 32 to 76 s each on 16 vCPUs (AMD EPYC).", "RPBE single point on a slab, with a search for lower electronic states, 2 runs (72 to 75 atoms): 26 to 59 s each on 16 vCPUs (AMD EPYC).", "rev-vdW-DF2 force constants of an adsorbate by finite differences in the DFT code (75 atoms): 280 s on 16 vCPUs (AMD EPYC)."]}